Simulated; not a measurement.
{"material": "amorphous Ti₆₁Nb₃₉ oxide", "nominal_atomic_percent": {"Nb": 12.21, "O": 68.7, "Ti": 19.09}, "how_its_cells_were_made": "The learned potential PET-MAD-S 1.6 cooled 6 melts of about 99 atoms (starting temperature 3100 to 3700 K) at 68 to 82 K/ps, with its pressure corrected to DFT's, to 45% of their starting temperature, and then to 300 K in a few ps. VASP, in r²SCAN+rVV10 without spin, then relaxed each glass's atoms and volume at 0 K. Springs kept the hot anions from pairing. So fast a quench leaves more disorder than a real glass has, and the composition may really crystallise or unmix.", "cell": "Number 3 of 6. One cell's values scatter about the glass's.", "atoms_in_the_cell": {"Nb": 12, "O": 68, "Ti": 19}, "structure": {"method": "A learned potential's quench, last relaxed in r²SCAN+rVV10 by our DFT code.", "cubic_cell_side_angstrom": 10.704, "positions_angstrom": {"Nb": [[3.69, 0.23, 1.42], [7.88, 8.96, 8.78], [2.77, 5.85, 0.59], [7.35, 5.86, 7.27], [9.37, 3.14, 8.49], [1.1, 1.04, 9.29], [6.72, 1.93, 2.25], [9.63, 6.26, 10.36], [8.03, 4.88, 2.39], [3.43, 3.59, 2.92], [0.26, 7.72, 7.4], [4.75, 9.43, 4.78]], "O": [[1.41, 1.94, 5.4], [7.06, 10.43, 7.89], [1.57, 2.72, 10.03], [7.33, 3.53, 3.62], [4.05, 6.71, 8.27], [0.88, 5.64, 0.97], [7.56, 0.81, 3.43], [4.87, 2.87, 9.69], [9.74, 4.45, 9.89], [4.29, 10.3, 3.25], [2.81, 5.02, 9.57], [9.53, 8.93, 7.92], [8.96, 8.66, 4.0], [3.07, 3.76, 7.45], [9.95, 1.7, 4.37], [9.71, 4.34, 2.16], [0.32, 2.55, 7.7], [9.97, 7.84, 0.91], [6.34, 10.16, 5.31], [1.45, 3.53, 3.27], [2.86, 1.41, 8.17], [5.3, 7.67, 4.26], [8.43, 6.88, 9.08], [4.01, 9.71, 8.78], [0.25, 7.28, 9.47], [6.65, 7.71, 7.35], [4.8, 4.92, 3.62], [8.39, 9.83, 10.28], [6.83, 3.81, 1.13], [0.87, 0.15, 7.46], [8.08, 6.26, 0.97], [10.69, 1.31, 1.79], [2.62, 0.55, 10.65], [6.37, 5.02, 5.94], [1.83, 8.55, 7.69], [5.12, 2.52, 3.19], [4.11, 8.76, 6.54], [0.36, 8.04, 5.5], [8.73, 4.51, 7.42], [3.88, 3.15, 5.12], [8.81, 1.86, 6.99], [3.49, 3.86, 1.15], [8.05, 1.52, 0.93], [0.41, 10.12, 10.25], [3.58, 0.36, 5.9], [4.62, 6.42, 1.04], [6.33, 2.15, 5.92], [8.98, 6.78, 6.42], [2.47, 7.56, 10.66], [8.18, 6.43, 3.48], [6.14, 8.28, 9.75], [2.6, 5.68, 2.82], [5.34, 1.08, 1.15], [9.96, 1.51, 9.73], [2.72, 1.55, 2.65], [0.55, 10.41, 3.98], [6.46, 5.15, 8.82], [3.3, 5.95, 5.76], [0.28, 7.17, 3.12], [6.84, 8.49, 1.92], [7.62, 2.67, 9.19], [2.85, 8.21, 4.17], [4.27, 9.2, 0.93], [10.45, 5.26, 4.53], [1.0, 5.92, 7.38], [9.18, 9.94, 2.03], [1.62, 9.24, 1.87], [9.04, 10.56, 5.74]], "Ti": [[8.54, 8.1, 2.23], [5.53, 7.98, 0.76], [3.89, 6.49, 4.17], [1.22, 8.68, 3.63], [6.43, 3.71, 9.94], [2.94, 2.11, 6.26], [9.26, 10.62, 3.83], [0.91, 8.56, 0.33], [9.42, 0.47, 0.57], [2.95, 10.08, 7.42], [0.63, 5.25, 2.93], [5.8, 3.51, 4.89], [4.95, 8.19, 8.14], [0.87, 1.65, 3.29], [10.45, 1.24, 6.26], [2.77, 5.61, 7.49], [7.4, 0.64, 6.36], [9.66, 6.92, 4.76], [3.15, 3.16, 9.25]]}}, "density": {"method": "The volume that VASP's r²SCAN+rVV10 gave after the learned potential's quench.", "known_error": "It was 4% from the measured density (root mean square) in 45 oxide glasses and dense films.", "g_per_cm3": 4.21}, "thermal_conductivity": {"method": "Calculated by the harmonic theory of Allen and Feldman, in r²SCAN+rVV10 without spin, by our plane-wave PAW DFT code. That relaxed the cell's atoms again at its volume, to 0.003 eV/Å, and found its force constants by perturbation theory, at 500 eV and Γ. They were interpolated to 4×4×4 wavevectors, with the long-ranged forces of the Born charges. A mode's diffusivity sums its couplings to the others by the heat flux, and we gave that sum's delta function a Gaussian's standard deviation of 1.2 meV, which is four spacings of the lower half of the modes. The modes have Bose–Einstein statistics, and the structure is frozen at every temperature. Anharmonicity, the long free paths of sound waves, any electrons' heat and a film's interfaces are left out.", "known_error": "It usually reads low, and it failed its check on films. For about 55 bulk oxide glasses at room temperature, it gave a median 0.8 of the measured value, and 0.65 to 1.1 for eight in ten. About a quarter of those were measured as diffusivities, which we multiplied by our own heat capacities. For 19 oxide and nitride films the median was 0.8 too, but that range was 0.5 to 1.6, and it predicted the changes between one laboratory's films no better than assuming none. In–Zn and In–Ga–Zn oxides read 0.45 to 0.75, and no oxide of Hf or Zr could be checked. Other temperatures are nearly unchecked, and the cold values can be much lower still, as Si₃N₄'s was at 100 K.", "at_300_k_w_per_m_k": 1.0, "along_x_y_and_z_at_300_k_w_per_m_k": [0.968, 1.06, 0.98], "by_temperature_w_per_m_k": {"100 K": 0.477, "150 K": 0.679, "200 K": 0.823, "250 K": 0.926, "300 K": 1.0, "400 K": 1.1, "500 K": 1.16, "600 K": 1.19}}, "dielectric_response": {"method": "Perturbation theory in r²SCAN+rVV10 by our DFT code, on a shifted 2×2×2 mesh, with the ions' part from the harmonic modes at Γ. One soft mode can dominate that part in a cell.", "known_error": "These weren't themselves checked against measurements. In 356 oxide cells both constants were a median 2% above those of a method in VASP, whose static constant erred by about 25% against measured oxides. That one was 1.6 to 1.8 times too high for five of nine films with much La or Zr, and only 0.4 to 0.6 of the four highest measured constants, those of Nb₂O₅, SrTa₂O₆, LaLuO₃ and a bismuth borate.", "electronic_dielectric_constant": 5.24, "static_dielectric_constant": 26.3, "mean_born_charges_e": {"Nb": 6.63, "O": -2.64, "Ti": 5.26}}, "run_times": ["r²SCAN+rVV10 relaxation, perturbation theory with a field and Allen–Feldman sums in our DFT code (99 atoms): 507 s on 16 vCPUs (AMD EPYC)."]}